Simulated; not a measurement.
{"material": "amorphous Al₃₅Hf₂₄Si₂₄Zr₁₇ oxynitride with 9% N", "family": "amorphous high-κ oxides", "design": {"base": "Al", "second": "Hf", "second_percent": 24, "third": "Zr", "third_percent": 17, "fourth": "Si", "fourth_percent": 24, "nitrogen": 9}, "nominal_atomic_percent": {"Al": 12.74, "Hf": 8.74, "N": 5.72, "O": 57.87, "Si": 8.74, "Zr": 6.19}, "method": "The learned potential PET-MAD-S 1.6 cooled 6 melts of about 99 atoms (starting temperature 4000 to 4400 K) at 87 to 96 K/ps, with its pressure corrected to DFT's, to 45% of their starting temperature, and then to 300 K in a few ps. r²SCAN+rVV10 then relaxed each glass's atoms and volume at 0 K. Springs kept the hot anions from pairing. So fast a quench leaves more disorder than a real glass has, and the composition may really crystallise or unmix. VASP then calculated the cells in r²SCAN+rVV10 at one k-point, without spin. A learned potential proposes how the ions follow a strain or a field, and directions in which it slides are pinned. That can leave one cell's modulus a fifth too high. The moduli are Voigt's averages, an upper bound. Neighbours are counted within 1.32 times the cation's usual distance to its three nearest anions, and their means are over the cations. The mean bond length averages each kind of bond's median. The formation energy is from the elements' crystals and molecules, with no correction. The electrons' responses are plain r²SCAN's. The spectrum is of independent electrons on a finer mesh, with the empty bands raised by HSE06's shift. Tauc's line is fitted where α is 30,000 to 200,000 per cm, and no gap is given where it ends well below the cells' lowest transitions. The index is at 633 nm, from ε∞ in a finite field, with that spectrum's dispersion.", "check_against_measurements": {"summary": "Against measurements on dense films and bulk glasses of oxides and oxynitrides, this method's mean error, and its root-mean-square error in a change, were: density 1% low and 5% (45 cases); Young's modulus 18% low and 21% (29 cases); index 1% high and 3% (34 cases); dielectric constant κ 3% low and 37% (76 cases); Tauc gap 13% low and 23% (31 cases, and 1 with no value). Over amorphous materials of all sorts, they were 1% high and 2% for 50 bond lengths, and 1% high and 13% for 53 coordination numbers. No formation energy or thermal conductivity was compared.", "properties": {"density": {"bar": "met", "least_change_taken_as_resolved": "12%"}, "Young's modulus": {"bar": "missed, with an error in a change of 21% (23% among films), against a bar of 11% and 64% for predicting no change", "least_change_taken_as_resolved": "26%"}, "refractive index": {"bar": "missed, with an error in a change of 4.1% among films, against a bar of 3.5% and 19% for predicting no change", "least_change_taken_as_resolved": "7%"}, "dielectric constant κ": {"bar": "missed, with an error in a change of 37% (45% among films), against a bar of 15% and 90% for predicting no change", "least_change_taken_as_resolved": "57%"}, "Tauc gap": {"bar": "missed, with an error in a change of 23%, against a bar of 9% and 39% for predicting no change", "least_change_taken_as_resolved": "26%"}, "mean bond length": {"bar": "missed, with an error in a change of 2.7% among films, against a bar of 2% and 22% for predicting no change", "least_change_taken_as_resolved": "4%"}, "mean coordination number": {"bar": "missed, with an error in a change of 13% (15% among films), against a bar of 10% and 69% for predicting no change", "least_change_taken_as_resolved": "17%"}}}, "density_g_per_cm3": {"mean": 5.17, "standard_error": 0.058, "cells": 6}, "youngs_modulus_gpa": {"mean": 122.495, "standard_error": 5.253, "cells": 6}, "refractive_index": {"mean": 1.908, "standard_error": 0.012, "cells": 4}, "static_dielectric_constant": {"mean": 13.03, "standard_error": 0.603, "cells": 4}, "tauc_gap_ev": {"mean": 4.775, "standard_error": 0.039, "cells": 4}, "mean_coordination": {"mean": 5.079, "standard_error": 0.042, "cells": 6}, "mean_bond_length_angstrom": {"mean": 1.937, "standard_error": 0.004, "cells": 6}, "formation_energy_ev_per_atom": {"mean": -3.131, "standard_error": 0.007, "cells": 6}, "neighbours": {"Al": {"N": {"number": 0.342, "median_distance_angstrom": 1.848}, "O": {"number": 4.171, "median_distance_angstrom": 1.8}}, "Hf": {"N": {"number": 0.75, "median_distance_angstrom": 2.166}, "O": {"number": 5.423, "median_distance_angstrom": 2.116}}, "N": {"Al": {"number": 0.765, "median_distance_angstrom": 1.848}, "Hf": {"number": 1.147, "median_distance_angstrom": 2.166}, "Si": {"number": 0.971, "median_distance_angstrom": 1.72}, "Zr": {"number": 0.618, "median_distance_angstrom": 2.209}}, "O": {"Al": {"number": 0.924, "median_distance_angstrom": 1.8}, "Hf": {"number": 0.822, "median_distance_angstrom": 2.116}, "Si": {"number": 0.513, "median_distance_angstrom": 1.637}, "Zr": {"number": 0.592, "median_distance_angstrom": 2.135}}, "Si": {"N": {"number": 0.635, "median_distance_angstrom": 1.72}, "O": {"number": 3.385, "median_distance_angstrom": 1.637}}, "Zr": {"N": {"number": 0.583, "median_distance_angstrom": 2.209}, "O": {"number": 5.639, "median_distance_angstrom": 2.135}}}, "spectrum": {"note": "Near and below the gap it includes the defect states that so fast a quench leaves.", "photon_energy_ev": [3.8, 4.3, 4.8, 5.3, 5.8, 6.3, 6.8, 7.3, 7.8], "epsilon_2": [0.0, 0.002, 0.086, 0.215, 0.581, 1.167, 1.928, 2.591, 2.996]}, "notes_on_the_results": {"remarks": ["HSE06's highest filled and lowest empty levels at Γ, which may be a defect's, lie 4.71, 4.67, 4.22, 4.46 eV apart in the cells. It puts the six levels on each side of the gap 1.06 eV further apart, on average, than r²SCAN does.", "Tauc's line is fitted to the cells' mean r²SCAN spectrum of independent electrons, raised by that much, where α is 30,000 to 200,000 cm⁻¹. α first reaches 10,000 cm⁻¹ at 4.85 eV and 100,000 cm⁻¹ at 5.95 eV.", "The cells' own indices are 1.931, 1.914, 1.912, 1.875, and those cells' mean density is 5.178 g/cm³."]}, "run_times": ["melt and quench on the learned potential PET-MAD-S 1.6, 6 runs (96 to 104 atoms): 6,034 to 7,169 s each on 4 vCPUs (AMD EPYC).", "r²SCAN+rVV10 relaxation in VASP, 6 runs (96 to 104 atoms): 199 to 692 s each on 16 vCPUs (AMD EPYC, Intel Xeon).", "r²SCAN response to a field in VASP, 4 runs (96 to 99 atoms): 720 to 1,492 s each on 16 vCPUs (AMD EPYC, Intel Xeon).", "r²SCAN+rVV10 force constants in VASP, 4 runs (96 to 99 atoms): 393 to 533 s each on 16 vCPUs (AMD EPYC, Intel Xeon).", "r²SCAN+rVV10 elastic constants in VASP, 6 runs (96 to 104 atoms): 656 to 1,189 s each on 16 vCPUs (AMD EPYC, Intel Xeon).", "HSE06 levels in VASP, 4 runs (96 to 99 atoms): 104 to 183 s each on 16 vCPUs (AMD EPYC, Intel Xeon).", "r²SCAN optical spectrum in VASP, 4 runs (96 to 99 atoms): 379 to 700 s each on 16 vCPUs (AMD EPYC, Intel Xeon)."]}